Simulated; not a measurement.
{"formula": "K4EuP2S8", "space_group": "Ibam", "property": "refractive index and optical absorption", "method": {"name": "r²SCAN+rVV10 by independent particles, moved to HSE06's gap, without excitons, local fields, phonons or spin–orbit coupling", "program": "dft", "known_error": "We have no test on magnets, and in our tests on 54 other crystals with direct gaps over 1.2 eV, it missed the refractive index measured below the gap by 3% on average."}, "notes": ["The onsets share the error of HSE06's gap. In our tests on three rock-salt chalcogenides of divalent europium, HSE06's gap was 1 to 1.5 eV narrower than the measured one, and we have no test on its other compounds.", "Coordinates of k are in the reciprocal axes of the conventional cell.", "The remaining notes are on the crystal's structure and ground state.", "r²SCAN can make the volume of a compound of divalent Eu 5% too small.", "r²SCAN puts europium's filled 4f states too high, so the real gap may be much wider than r²SCAN's.", "r²SCAN+rVV10 can choose the wrong magnetic order, or give one to a crystal that really has none."], "caution": "Some of these results are doubtful; see the notes after them.", "values": {"refractive_index_at_long_wavelengths": 1.98, "electronic_permittivity": 3.91, "refractive_index_at_589_nm": 2.05, "refractive_index_at_589_nm_by_polarisation": {"along a": 2.01, "along b": 2.08, "along c": 2.05}, "birefringence_at_long_wavelengths": 0.049, "birefringence_at_589_nm": 0.067, "abbe_number": null, "onset_of_direct_absorption_at_1_per_μm_eV": 2.67, "onset_above_band_gap_eV": 0.02, "onset_of_direct_absorption_at_10_per_μm_eV": 5.36, "direct_absorption_at_589_nm_per_μm": 0, "efficiency_of_an_ideal_solar_cell_0.5_μm_thick_by_direct_absorption_percent": 8.8}, "structure": {"cell": {"a": 8.722, "b": 17.993, "c": 9.676}, "sites": [["K", "8g", 0, 0.2425, 0.25], ["K", "8j", 0.122, 0.4175, 0], ["Eu", "4a", 0, 0, 0.25], ["P", "8j", 0.2042, 0.1292, 0], ["S", "8j", 0.0267, 0.8949, 0], ["S", "8j", 0.2457, 0.2403, 0], ["S", "16k", 0.2026, 0.4195, 0.3289]], "relaxed_in": "r²SCAN+rVV10", "starting_structure": "a measured one from the Crystallography Open Database"}, "ground_state": {"method": "r²SCAN+rVV10", "program": "dft", "energy_above_hull_meV_per_atom": 0, "magnetic_order": "ferromagnetic", "kind_of_order_is_decided_in_this_method": false}, "notes_on_the_results": {"notes": ["Every transition is moved up by 1.82 eV, which makes the least direct gap 2.65 eV, as in HSE06. That is also its band gap.", "The transition across r²SCAN+rVV10's least direct gap, at a point near k = (0.33, 0, 0), is forbidden or nearly so: its Kane energy 2|p|²/m is under 0.01 eV. No transition at that point up to 3.0 eV higher has a mean Kane energy of 1 eV.", "The polarisations' onsets lie close together: their spread, from where one reaches 1 per μm to where all do, is 0.08 eV.", "Up to 10 eV, the mean ε₂, smoothed, has peaks of 0.79 at 2.8 eV, 0.36 at 3.8 eV and 6.1 at 8.8 eV.", "The mean index rises by 0.0993 from 656 to 486 nm, for an Abbe number of 10.6, which doesn't count, since the crystal absorbs at or near those wavelengths.", "Sunlight (AM1.5G) offers 4.5 mA/cm² above the band gap of 2.65 eV, of which a film 500 nm thick on a mirror, with no reflection at its front, absorbs 4.1. With only the radiative loss of a perfect absorber with that gap, a film's efficiency would be 8.8%. That is as uncertain as the absorption near the edge.", "The shift exceeds the gap that it corrects, so the strength of the absorption near the edge is uncertain. Where that absorption is strong, the index is uncertain too, even at long wavelengths. In a magnet one shift for all transitions is crude, and those within an ion's own shell, which colour many such crystals, are missing. r²SCAN+rVV10 misplaces the f levels of Eu, so the transitions from or to them are unreliable.", "The remaining notes are on the crystal's structure and ground state.", "The magnetic order is undecided, since the lowest states are too close to rank with confidence."]}, "run_times": {"this_property": ["HSE06 single point with band energies (30 atoms, 16 k-points, bands at 5 k-points, spin-polarised): 90 s on 32 vCPUs (AMD EPYC).", "r²SCAN+rVV10 single point with independent-particle optics, 2 runs (30 atoms, 80 k-points, spin-polarised): 95 s (1 k-point for the optics, 69 empty bands) and 36 min (162 empty bands) on 16 vCPUs (AMD EPYC).", "Together these used 11 vCPU-hours."]}}